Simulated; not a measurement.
{"formula": "Cs3Bi2PuTe6", "space_group": "C2/m", "property": "refractive index and optical absorption", "method": {"name": "r²SCAN+rVV10 by independent particles, moved to HSE06's gap, without excitons, local fields, phonons or spin–orbit coupling", "program": "dft", "known_error": "We have no test on magnets, and in our tests on 54 other crystals with direct gaps over 1.2 eV, it missed the refractive index measured below the gap by 3% on average."}, "notes": ["Spin–orbit coupling, which is left out, splits a partly filled f shell, and may change the gap and this spectrum markedly.", "The onsets share the error of HSE06's gap. We have no test on such magnets, and in our tests on four magnetic dioxides of actinides HSE06 missed the measured gap by 0.3 eV on average.", "Coordinates of k are in the reciprocal axes of the conventional cell.", "The remaining notes are on the crystal's structure and ground state.", "A partly filled 5f shell has several states in r²SCAN, and a calculation can end in one that is up to 0.1 eV per atom above the lowest, with another gap and another ranking of the magnetic orders.", "The ground state's two gaps alone don't show whether spin–orbit coupling has inverted the bands.", "With moments on an open 5f shell, the gap in r²SCAN+rVV10 was typically one to two thirds of HSE06's in our tests, both without spin–orbit coupling, which may narrow them.", "With spin–orbit coupling a gap in r²SCAN+rVV10 is usually too narrow, unless the bands are inverted, so it needn't be nearer the real one than the gap without.", "r²SCAN+rVV10 can choose the wrong magnetic order, or give one to a crystal that really has none."], "caution": "Some of these results are doubtful; see the notes after them.", "values": {"refractive_index_at_long_wavelengths": 2.69, "electronic_permittivity": 7.24, "refractive_index_at_589_nm": 2.97, "refractive_index_at_589_nm_by_polarisation": {"perpendicular to the ab plane": 2.74, "along a": 3.08, "along b": 3.08}, "birefringence_at_long_wavelengths": 0.217, "birefringence_at_589_nm": 0.336, "abbe_number": null, "onset_of_direct_absorption_at_1_per_μm_eV": 2.38, "onset_above_band_gap_eV": 0.25, "onset_of_direct_absorption_at_10_per_μm_eV": 3.18, "direct_absorption_at_589_nm_per_μm": 0, "efficiency_of_an_ideal_solar_cell_0.5_μm_thick_by_direct_absorption_percent": 9.0}, "structure": {"cell": {"a": 7.979, "b": 13.81, "c": 9.247, "beta": 106.85}, "sites": [["Cs", "2a", 0, 0, 0], ["Cs", "4g", 0, 0.3331, 0], ["Bi", "4h", 0, 0.1668, 0.5], ["Pu", "2d", 0, 0.5, 0.5], ["Te", "4i", 0.2304, 0, 0.6953], ["Te", "8j", 0.2321, 0.3331, 0.6937]], "relaxed_in": "r²SCAN+rVV10", "starting_structure": "a calculated one from the Alexandria database"}, "ground_state": {"method": "r²SCAN+rVV10", "program": "dft", "energy_above_hull_meV_per_atom": 3, "magnetic_order": "ferromagnetic"}, "notes_on_the_results": {"notes": ["Every transition is moved up by 1.23 eV, which makes the least direct gap 2.23 eV, as in HSE06. The band gap in HSE06 is 2.13 eV, and without phonons nothing is absorbed between the two.", "The transition across r²SCAN+rVV10's least direct gap, at the zone-boundary point k = (0.5, 0.5, 0), is forbidden or nearly so: its Kane energy 2|p|²/m is under 0.01 eV. The first transition at that point whose mean Kane energy is 1 eV or more lies 1.05 eV higher.", "Some polarisation reaches 1 per μm at 2.36 eV, but from 2.61 to 2.89 eV none does, and only at 3.08 eV do they all. The first polarisation lies along b and the last nearly perpendicular to the ab plane, 90° apart. In between, the strongest absorption falls back to 0.54 per μm, at 2.74 eV.", "Up to 9 eV, the mean ε₂, smoothed by 0.1 eV, has peaks of 0.24 at 2.5 eV, 18 at 4.2 eV and 5.1 at 7.3 eV.", "The mean index rises by 0.2261 from 656 to 486 nm, for an Abbe number of 8.7, which doesn't count, since the crystal absorbs at or near those wavelengths.", "Sunlight (AM1.5G) offers 11.9 mA/cm² above the band gap of 2.13 eV, of which a film 500 nm thick on a mirror, with no reflection at its front, absorbs 5.4 by direct transitions. With only the radiative loss of a perfect absorber with that gap, a film's efficiency would be 9.0%. That is as uncertain as the absorption near the edge.", "The shift exceeds the gap that it corrects, so the strength of the absorption near the edge is uncertain. Where that absorption is strong, the index is uncertain too, even at long wavelengths. In a magnet one shift for all transitions is crude, and those within an ion's own shell, which colour many such crystals, are missing. With Bi and Pu, spin–orbit coupling could lower the edge by anything from almost nothing to about 1.2 eV, and no value from this spectrum is corrected for that. If p, d or f levels of Bi, Pu and Te form a band edge, spin–orbit coupling mixes them, which can brighten a weak or forbidden transition, though not one that parity forbids, and can shrink the spread between polarisations. r²SCAN+rVV10 misplaces the f levels of Pu, so the transitions from or to them are unreliable.", "A weaker band lies below the main absorption, and the onset at 1 per μm may be either's.", "The remaining notes are on the crystal's structure and ground state.", "The ground state's moments on plutonium are the spins alone, without the orbital moments that spin–orbit coupling brings. The real moments on plutonium, and their order, may be quite different, or they may vanish."]}, "run_times": {"this_property": ["HSE06 single point with band energies, 2 runs (12 atoms, 18 k-points, bands at 5 k-points, spin-polarised): 10 to 13 min each on 16 vCPUs (Intel Xeon).", "PBEsol+U single point, 3 runs (12 atoms, 8 k-points, spin-polarised): 41 s to 3.2 min each on 4 vCPUs (Intel Xeon), summing to 4.6 min.", "PBEsol+U search for the lowest filling of the orbitals (12 atoms, 8 k-points, spin-polarised, light settings): 9.4 min on 4 vCPUs (Intel Xeon).", "r²SCAN+rVV10 single point with independent-particle optics, 3 runs (12 atoms, 96 k-points, spin-polarised): from 11 min (1 k-point for the optics, 34 empty bands) to 36 min (94 empty bands, k·p interpolation between the k-points) on 16 vCPUs (Intel Xeon), summing to 66 min.", "Together these used 25 vCPU-hours."]}}